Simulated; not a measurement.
{"formula": "V2O5", "space_group": "Pmmn", "property": "relaxed structure and ground state", "method": {"name": "r²SCAN+D3", "program": "dft", "in_general": "The crystal is relaxed with density functional theory in a plane-wave PAW code, using r²SCAN+D3, with spin. That is r²SCAN, a meta-GGA functional, with the D3(BJ) correction for dispersion forces. DFT starts from a learned potential's guess (PET-MAD or PET-OMat) where that lies near the starting structure, and from the starting structure too where the guess goes far. A few collinear magnetic orders are tried wherever a moment survives, and the relaxation keeps the starting symmetry unless such an order lowers it. All this is at 0 K, for perfectly ordered crystals, without zero-point energy, spin–orbit coupling or a Hubbard U. D3 adds an attraction between pairs of atoms, whose strength goes by their elements and their numbers of neighbours. It is used with Becke–Johnson damping and without its three-body term. D4 has one, but its pair terms differ too, since they depend on charges and have other fitted numbers. In the binding between layers, chains or molecules, that difference outweighed the triples in about half of 38 crystals that we compared. For some elements the pairs' strength can change abruptly with the number of neighbours, which put steps of up to 75 meV per atom in the energies of their measured crystals as we scaled the cells. Such steps turned up with Cr, Mn, Fe, Co, Ni, Ge, Mo, Tc, Ru, Pd, In, Sn, W, Re, Tl and Pb, though seldom with some of them."}, "caution": "Some of these results are doubtful; see the notes after them.", "structure": {"origin_choice": 2, "cell": {"a": 3.535, "b": 11.539, "c": 4.27}, "sites": [["V", "4e", 0.25, 0.1018, 0.1122], ["O", "2a", 0.25, 0.25, 1.0054], ["O", "4e", 0.25, 0.1037, 0.4809], ["O", "4e", 0.25, 0.5687, 0.9958]], "relaxed_in": "r²SCAN+D3", "starting_structure": "a measured one from the Crystallography Open Database", "before_relaxation": {"space_group": "Pmmn", "origin_choice": 2, "cell": {"a": 3.564, "b": 11.512, "c": 4.368}, "sites": [["V", "4e", 0.25, 0.1012, 0.1083], ["O", "2a", 0.25, 0.25, 0.999], ["O", "4e", 0.25, 0.1043, 0.469], ["O", "4e", 0.25, 0.5689, 0.997]]}}, "values": {"volume_Å3_per_atom": 12.44, "density_g_per_cm3": 3.47, "formation_energy_eV_per_atom": -2.45, "band_gap_eV": 2.11, "least_direct_gap_eV": 2.4, "magnetic_order": "none"}, "measured": ["Measured at 292 K: a = 3.564 Å, b = 11.512 Å and c = 4.368 Å (Enjalbert and Galy, Acta Crystallographica C, 1986; COD 2020756). The relaxed volume is 2.8% smaller. In the measured cell, the relaxed fractional coordinates put every atom within 0.06 Å of its measured place."], "notes_on_the_results": {"notes": ["Relaxed V₂O₅: space group Pmmn, 14 atoms in the primitive cell, 12.44 Å³ per atom, 3.47 g/cm³", "Neighbours: V has 5 O (1 at 1.57 and 4 at 1.77 to 2.03 Å) [distorted VO₅ square pyramid; 1 more O at 2.70 Å]. O1 has 2 V at 1.77 Å (150° apart). O2 has 1 V at 1.57 Å. O3 has 3 V (2 at 1.87 and 1 at 2.03 Å). The shortest V–V distance is 3.09 Å.", "The strongest bonds, judged by their lengths, form layers, but the longer bonds between those add up to enough for the network to count as three-dimensional. They wouldn't if all were about 0.1 Å longer, so calling it three-dimensional says little about how firmly the layers hold.", "Formation energy: −2.450 eV per atom, from bcc V (space group Im-3m) and O₂ molecules.", "Magnetism: no moments survive from a start with parallel spins.", "Band gap (r²SCAN+D3): 2.11 eV, indirect, from a point near k = (0.45, 0, 0.5) to Γ. The least direct gap is 2.40 eV, at the zone-boundary point k = (0, 0, 0.5). Here k is in the reciprocal axes of the conventional cell."]}, "run_times": {"this_calculation": ["r²SCAN+D3 single point (14 atoms, 60 k-points, spin-polarised): 21 s on 4 vCPUs (Intel Xeon).", "r²SCAN+D3 relaxation, 2 runs (14 atoms): 8 s (48 k-points, 2 steps) and 32 s (60 k-points, 10 steps) on 4 vCPUs.", "r²SCAN+D3 relaxation (14 atoms, 224 k-points, 2 steps): 9 s on 16 vCPUs (Intel Xeon).", "r²SCAN+D3 single point with band energies, 3 runs (14 atoms, 48 k-points): from 10 s (bands at 6 k-points) to 13 s (bands at 18 k-points) on 4 vCPUs, summing to 35 s.", "s-dftd3, D3 dispersion energies at several volumes (14 atoms): 1 s on 4 vCPUs (AMD EPYC).", "Together these used 8.9 vCPU-minutes."]}}